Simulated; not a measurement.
{"material": "amorphous Si₈₅Ge₁₅ oxide", "family": "silicate glasses and oxynitrides", "design": {"base": "Si", "second": "Ge", "second_percent": 15, "third": null, "third_percent": 0, "fourth": null, "fourth_percent": 0, "nitrogen": 0}, "nominal_atomic_percent": {"Ge": 5.0, "O": 66.67, "Si": 28.33}, "method": "The learned potential PET-MAD-S 1.6 cooled 6 melts of about 99 atoms (starting temperature 4200 to 4500 K) at 92 to 99 K/ps, with its pressure corrected to DFT's, to 45% of their starting temperature, and then to 300 K in a few ps. r²SCAN+rVV10 then relaxed each glass's atoms and volume at 0 K. Springs kept the hot anions from pairing. So fast a quench leaves more disorder than a real glass has, and the composition may really crystallise or unmix. VASP then calculated the cells in r²SCAN+rVV10 at one k-point, without spin. A cell counts as relaxed if no force is over 0.15 eV/Å. A learned potential proposes how the ions follow a strain or a field, and directions in which it slides are pinned. That can leave one cell's modulus a fifth too high. The moduli are Voigt's averages, an upper bound. Neighbours are counted within 1.32 times the cation's usual distance to its three nearest anions, and their means are over the cations. The mean bond length averages each kind of bond's median. The formation energy is from the elements' crystals and molecules, whose runs had their own cutoff and k-meshes, with no correction. The electrons' responses are plain r²SCAN's. The spectrum is of independent electrons on a finer mesh, with the empty bands raised by HSE06's shift. Tauc's line is fitted where α is 30,000 to 100,000 per cm, and no gap is given where it ends well below the cells' lowest transitions. The index is at 633 nm, from ε∞ in a finite field, with that spectrum's dispersion.", "check_against_measurements": {"summary": "Against measurements on dense films and bulk glasses of oxides and oxynitrides, this method's mean error, and its root-mean-square error in a change, were: density 1% low and 5% (45 cases); Young's modulus 18% low and 21% (29 cases); index 1% high and 3% (34 cases); dielectric constant κ 3% low and 37% (76 cases); Tauc gap 13% low and 23% (31 cases, and 1 with no value). Over amorphous materials of all sorts, they were 1% high and 2% for 50 bond lengths, and 1% high and 13% for 53 coordination numbers. No formation energy or thermal conductivity was compared.", "properties": {"density": {"bar": "met", "least_change_taken_as_resolved": "12%"}, "Young's modulus": {"bar": "missed, with an error in a change of 21% (23% among films), against a bar of 11% and 64% for predicting no change", "least_change_taken_as_resolved": "26%"}, "refractive index": {"bar": "missed, with an error in a change of 4.1% among films, against a bar of 3.5% and 19% for predicting no change", "least_change_taken_as_resolved": "7%"}, "dielectric constant κ": {"bar": "missed, with an error in a change of 37% (45% among films), against a bar of 15% and 90% for predicting no change", "least_change_taken_as_resolved": "57%"}, "Tauc gap": {"bar": "missed, with an error in a change of 23%, against a bar of 9% and 39% for predicting no change", "least_change_taken_as_resolved": "26%"}, "mean bond length": {"bar": "missed, with an error in a change of 2.7% among films, against a bar of 2% and 22% for predicting no change", "least_change_taken_as_resolved": "4%"}, "mean coordination number": {"bar": "missed, with an error in a change of 13% (15% among films), against a bar of 10% and 69% for predicting no change", "least_change_taken_as_resolved": "17%"}}}, "density_g_per_cm3": {"mean": 2.479, "standard_error": 0.055, "cells": 6}, "youngs_modulus_gpa": {"mean": 63.405, "standard_error": 1.814, "cells": 6}, "refractive_index": {"mean": 1.491, "standard_error": 0.013, "cells": 4}, "static_dielectric_constant": {"mean": 4.158, "standard_error": 0.166, "cells": 4}, "tauc_gap_ev": {"mean": 6.304, "standard_error": 0.244, "cells": 4}, "mean_coordination": {"mean": 4.025, "standard_error": 0.009, "cells": 6}, "mean_bond_length_angstrom": {"mean": 1.64, "standard_error": 0.001, "cells": 6}, "formation_energy_ev_per_atom": {"mean": -2.774, "standard_error": 0.009, "cells": 6}, "reuss_lower_bound_on_youngs_modulus_gpa": 53.467, "neighbours": {"Ge": {"O": {"number": 4.133, "median_distance_angstrom": 1.748}}, "O": {"Ge": {"number": 0.313, "median_distance_angstrom": 1.748}, "Si": {"number": 1.699, "median_distance_angstrom": 1.62}}, "Si": {"O": {"number": 4.006, "median_distance_angstrom": 1.62}}}, "spectrum": {"note": "Near and below the gap it includes the defect states that so fast a quench leaves.", "photon_energy_ev": [5.3, 5.8, 6.3, 6.8, 7.3, 7.8, 8.3, 8.8, 9.3], "epsilon_2": [0.0, 0.0, 0.004, 0.055, 0.131, 0.262, 0.404, 0.495, 0.51]}, "notes_on_the_results": {"remarks": ["HSE06's highest filled and lowest empty levels at Γ, which may be a defect's, lie 6.27, 6.78, 6.37, 6.30 eV apart in the cells. It puts the six levels on each side of the gap 1.33 eV further apart, on average, than r²SCAN does.", "Tauc's line is fitted to the cells' mean r²SCAN spectrum of independent electrons, raised by that much, where α is 30,000 to 100,000 cm⁻¹. α first reaches 10,000 cm⁻¹ at 6.80 eV and 100,000 cm⁻¹ at 8.30 eV.", "The cells' own indices are 1.525, 1.486, 1.492, 1.461, and those cells' mean density is 2.476 g/cm³."]}, "run_times": ["melt and quench on the learned potential PET-MAD-S 1.6 (with VASP's single points, to correct its pressure), 6 runs (99 atoms): 6,805 to 8,438 s each on 4 vCPUs (AMD EPYC).", "r²SCAN+rVV10 relaxation in VASP, 6 runs (99 atoms): 420 to 980 s each on 16 vCPUs (AMD EPYC).", "r²SCAN response to a field in VASP, 4 runs (99 atoms): 1,297 to 1,953 s each on 16 vCPUs (AMD EPYC).", "r²SCAN+rVV10 force constants in VASP, 4 runs (99 atoms): 643 to 1,640 s each on 16 vCPUs (AMD EPYC).", "r²SCAN+rVV10 elastic constants in VASP, 6 runs (99 atoms): 1,588 to 2,943 s each on 16 vCPUs (AMD EPYC).", "HSE06 levels in VASP, 4 runs (99 atoms): 151 to 218 s each on 16 vCPUs (AMD EPYC).", "r²SCAN optical spectrum in VASP, 4 runs (99 atoms): 483 to 1,256 s each on 16 vCPUs (AMD EPYC, Intel Xeon).", "r²SCAN response to a field in VASP (again, by damped steps, as the Born charges had missed their sum rule), 3 runs (99 atoms): 1,747 to 2,815 s each on 16 vCPUs (AMD EPYC, Intel Xeon)."]}